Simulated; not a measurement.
{"formula": "Yb2ScTaO6", "space_group": "P2_1/c", "property": "orbital make-up of the electronic states", "method": {"name": "r²SCAN, with Löwdin's projections of the states", "program": "our DFT code", "known_error": "In our tests on 61 crystals, our DFT code and VASP agreed within 0.05 eV on a centre and 1 point on a share nine times in ten, but another choice of orbitals often changes a share by 10 to 60% of itself, and typically moves a centre by 0.1 eV, or by 0.3 for an early metal's d and 0.7 for a metal's p."}, "notes": ["Our DFT code projects the states on free atoms' orbitals, made orthogonal by Löwdin's method, and our own script averages over energy, so counts and shares are approximate.", "A shell's centre is the mean energy of the middle 80% of its filled states, over all its element's atoms, and its marks are the means around their 10% and 90% points. Its count includes its share of the bonds, so a formally empty shell has one too.", "What a shell has below the lowest energy that is counted, as in the 2s bands of N, O and F, is left out, so its count can be short.", "Energies are from the valence-band top, and states are counted down to −12 eV. A shell may have gaps between its marks, so its centre is a mean and needn't be a level. Weight in a distant band can pull a mark far out, and the centre too.", "The shares of the highest filled and the lowest empty state are means over any states that are degenerate with them. Those within 0.3 eV can differ, since a flatter band nearby can outweigh that state.", "The rest of the states lies in shells that aren't named, such as most elements' outer s, or in no orbital, as between the atoms. Most metals' empty p shells aren't projected on, so their neighbours' counts and shares take in part of that weight.", "The d shells of Yb and Sc are wide enough to take in part of the neighbours' states, so their weight in the filled states can be too high.", "The remaining notes are on the crystal's structure and ground state.", "r²SCAN binds trivalent Yb too weakly, by about 0.6 eV for each Yb atom beyond its usual error, and divalent YbCl₂ by 0.4, in our tests against measurement.", "r²SCAN puts ytterbium's filled 4f states too high, so the real gap may be much wider than r²SCAN's.", "The ground state's two gaps alone don't show whether spin–orbit coupling has inverted the bands.", "With spin–orbit coupling a gap in r²SCAN is usually too narrow, unless the bands are inverted, so it needn't be nearer the real one than the gap without."], "values": {"filled_shells": {"Yb 5d": {"electrons_per_atom": 0.9, "centre_eV": -6.4, "lower_mark_eV": -8.0, "upper_mark_eV": -4.3}, "Yb 4f": {"electrons_per_atom": 13.7, "centre_eV": -0.09, "lower_mark_eV": -0.2, "upper_mark_eV": 0.0}, "Sc 3d": {"electrons_per_atom": 1.2, "centre_eV": -6.27, "lower_mark_eV": -7.9, "upper_mark_eV": -2.2}, "Ta 5d": {"electrons_per_atom": 2.5, "centre_eV": -7.21, "lower_mark_eV": -8.1, "upper_mark_eV": -2.8}, "O 2p": {"electrons_per_atom": 4.9, "centre_eV": -5.99, "lower_mark_eV": -7.8, "upper_mark_eV": -4.6}}, "shares_within_0.3_eV_of_the_valence_band_top_percent": {"Yb 4f": 98, "Ta 5d": 1, "O 2p": 1}, "shares_within_0.3_eV_of_the_conduction_band_bottom_percent": {"Ta 5d": 46, "Sc 3d": 25, "Yb 4f": 16, "O 2p": 7, "Yb 5d": 4, "the rest": 2}, "shares_of_the_highest_filled_state_percent": {"Yb 4f": 99, "O 2p": 1}, "shares_of_the_lowest_empty_state_percent": {"Ta 5d": 45, "Sc 3d": 28, "Yb 4f": 16, "Yb 5d": 6, "O 2p": 4, "the rest": 1}}, "structure": {"cell": {"a": 5.454, "b": 5.694, "c": 9.54, "beta": 124.73}, "sites": [["Yb", "4e", 0.2306, 0.0621, 0.7486], ["Sc", "2a", 0, 0, 0], ["Ta", "2d", 0.5, 0, 0.5], ["O", "4e", 0.1495, 0.1949, 0.4461], ["O", "4e", 0.2509, 0.7084, 0.4409], ["O", "4e", 0.3645, 0.0367, 0.2566]], "relaxed_in": "r²SCAN", "starting_structure": "a guess, made by putting other elements into another crystal's structure, and relaxing or resizing it with learned potentials"}, "ground_state": {"method": "r²SCAN", "program": "our DFT code", "energy_above_hull_meV_per_atom": 13, "magnetic_order": "none"}, "notes_on_the_results": {"notes": ["These states are calculated without spin–orbit coupling, which would split Ta 5d and Yb 4f, and could mix or swap the make-up of the band edges."]}, "run_times": {"this_property": ["Our DFT code, r²SCAN single point with density of states (20 atoms, 120 k-points, 700-point k-mesh for the density of states): 33 s on 16 vCPUs (AMD EPYC)."]}}